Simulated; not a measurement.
{"formula": "NdGaO3", "space_group": "Pnma", "property": "the elastic constants, and the bulk, shear and Young's moduli, in a hybrid", "method": {"name": "small strains in a hybrid, starting from the crystal as relaxed in PBE0", "program": "dft", "run_in": "PBE0", "as_run": ["The DFT code strained the relaxed crystal in PBE0. Its stresses are corrected for a coarse k-mesh by runs of r²SCAN."], "in_general": "The crystal is strained slightly along each independent direction, in the hybrid that relaxed it and its own magnetic order. Each cell's atoms are relaxed on a coarse k-mesh, and r²SCAN's change of stress on a fine one corrects for that, except in a magnetic or correlated insulator, or where a strain nearly closes r²SCAN's gap. The moduli are Hill's means at 0 K. The DFT code relaxes the crystal and each strained cell's atoms, and gives the stresses. Our own scripts combine them and fit the constants.", "caveats": ["Our PAW files hold the 4f electrons of Nd in the core, as those of a trivalent ion, so its 4f moments and levels are left out unless a method treats that shell by name."]}, "notes": ["The DFT code strained the relaxed crystal in PBE0. Its stresses are corrected for a coarse k-mesh by runs of r²SCAN."], "values": {"bulk_modulus_in_GPa": 187, "shear_modulus_in_GPa": 90, "Young's_modulus_in_GPa": 233}, "structure": {"cell": {"a": 5.531, "b": 7.711, "c": 5.417}, "sites": [["Nd", "4c", 0.0482, 0.25, 0.4883], ["Ga", "4a", 0, 0, 0], ["O", "4c", 0.4802, 0.25, 0.5819], ["O", "8d", 0.2095, 0.5439, 0.7103]], "relaxed_in": "PBE0", "starting_structure": "a measured one from the Crystallography Open Database"}, "notes_on_the_results": {"notes": ["Elastic constants in GPa (atoms relaxed under strains of about 1%, x along a and y in the plane of a and b): C₁₁ = 252, C₁₂ = 131, C₁₃ = 134, C₂₂ = 297, C₂₃ = 148, C₃₃ = 325, C₄₄ = 106, C₅₅ = 78.7, C₆₆ = 121.", "A polycrystal, by Hill's mean: bulk modulus 187 GPa, shear modulus 90.1 GPa, Young's modulus 233 GPa, Poisson's ratio 0.29.", "Held at PBE0's lattice and not its own, and with its atoms relaxed, r²SCAN gives a bulk modulus of 188 GPa and a shear modulus of 90.1 GPa."]}, "run_times": {"this_calculation": ["r²SCAN relaxation in a fixed cell for the elastic constants, 7 runs (20 atoms, 90 k-points): from 12 s (4 steps) to 21 s (5 steps) on 16 vCPUs, summing to 1.9 min.", "PBE0 relaxation in a fixed cell for the elastic constants, 6 runs (20 atoms, 18 k-points): from 86 s to 3.8 min (both of those: 4 steps) on 16 vCPUs, summing to 16 min.", "r²SCAN single point for the elastic constants, 12 runs (20 atoms): from 11 s (18 k-points) to 28 s (90 k-points) on 4 vCPUs, summing to 3.8 min.", "Together these used 5.0 vCPU-hours."]}}